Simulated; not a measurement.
{"formula": "As2Te3", "space_group": "C2/m", "property": "point defect", "of": {"defect": "Sb on Te's site", "site": ["Te", "4i", 0.2787, 0, 0.336]}, "method": {"name": "HSE06 supercell at one k-point, with the atoms relaxed from where r²SCAN+rVV10 left them after a search in PBEsol, and corrected for its size, with r²SCAN+rVV10's changes of energy in a larger supercell of 100 atoms", "program": "VASP 6.6.1, with our DFT code for the band gap and the permittivities, and pydefect 0.10.1 for the correction", "known_error": "Only two deep acceptors' levels were checked, which were 0.06 and 0.13 eV deeper than measured; those tests had no larger supercell and no relaxation in the hybrid."}, "notes": ["Only the nearest neighbours are listed, so longer bonds may be left out. An element's sites are numbered in the order in which the structure lists them.", "The remaining notes are on the crystal's structure and ground state.", "Without spin–orbit coupling, a narrow gap in r²SCAN+rVV10 of a compound of Sb, Te, Hg or Tl can be too wide as well as too narrow.", "With spin–orbit coupling a gap in r²SCAN+rVV10 is usually too narrow, so it needn't be nearer the real one than the gap without."], "caution": "Some of these results are doubtful; see the notes after them.", "structure": {"cell": {"a": 14.624, "b": 4.022, "c": 9.994, "beta": 94.77}, "sites": [["As", "4i", 0.1179, 0, 0.4386], ["As", "4i", 0.295, 0, 0.8586], ["Te", "4i", 0.1284, 0, 0.9681], ["Te", "4i", 0.2787, 0, 0.336], ["Te", "4i", 0.465, 0, 0.712]], "relaxed_in": "r²SCAN+rVV10", "starting_structure": "a measured one from the Crystallography Open Database"}, "values": {"host_band_gap_eV": 0.74, "stable_charges": [1, -1], "transition_levels": [{"charges": "+1/-1", "above_valence_band_eV": 0.13, "below_conduction_band_eV": 0.61}]}, "ground_state": {"method": "r²SCAN+rVV10", "program": "our DFT code", "energy_above_hull_meV_per_atom": 0, "magnetic_order": "none"}, "notes_on_the_results": {"notes": ["Charges from +1 to −1 were calculated, in a supercell of 50 atoms whose images lie 10.0 Å apart. There, at one mean-value k-point, away from Γ, VASP relaxed 39 defect structures with PBEsol, and then, with r²SCAN+rVV10, the best at each charge that the defect held. A relaxation stops, often at its first step in the second functional, once it is predicted to gain under 4 meV more in the first or 8 meV in the second, and that gain is counted. One that runs out of steps may have up to 50 meV left. The size correction (after Kumagai and Oba) uses a static permittivity of 21 to 137 by axis. Each of three sites of Te had its own search through the charges. The numbers here are for the site Te2, on which the defect costs least in r²SCAN+rVV10, to within 0.05 eV, at a charge of +1.", "VASP then relaxed the perfect cell and two of the defect's structures in HSE06, on the same lattice but without dispersion forces. The perfect cell's atoms moved by up to 0.05 Å, which gained 0.10 eV, and the defect's structures were given the same moves beforehand. The valence-band top is the perfect cell's highest level, moved by r²SCAN's step from its k-point to the true top. The gap of 0.74 eV is HSE06's by our DFT code on r²SCAN's structure, less the 0.02 eV by which relaxing narrowed it at the cell's k-point. These values leave out spin–orbit coupling, which narrows the ground state's gap by 0.14 eV.", "With r²SCAN+rVV10, VASP also relaxed the states that are stable or nearly so in a larger supercell, of 100 atoms whose images lie 14.6 Å apart, and corrected them likewise. That changed their energies by +0.31 eV at +1 and +0.01 eV at −1. HSE06 wasn't run in that cell, and its energies at those charges are given the same changes. A still larger cell might move a level by up to as much again, either way.", "As the Fermi level rises through the gap, the defect's charge goes from +1 to −1. (+1/−1) lies 0.13 eV above the valence-band top and 0.61 eV below the conduction-band bottom. It takes more than one electron at once (negative U), and there the charge 0 lies 0.13 eV higher by a hydrogen-like estimate.", "Counting from the valence-band top, the study from r²SCAN+rVV10's energies, in HSE06's gap of 0.76 eV on r²SCAN's structure, has (+1/−1) at 0.05 eV.", "At a charge of −1, it has 3 As at 2.64 to 2.71 Å, where Te had 3 As at 2.62 to 2.93 Å. At a charge of +1, it has 2 As at 2.67 to 2.82 Å and 1 Te at 2.88 Å, where Te had 3 As at 2.62 to 2.93 Å, and lies 0.5 Å off the site.", "The defect's own relaxation in HSE06 gained 0.06 eV at +1 and 0.01 eV at −1.", "The levels on the other sites are only for information, and are from r²SCAN+rVV10's energies in the first supercell, counted from HSE06's valence-band top. On Te3 it costs 0.22 eV less in mid-gap, and has (0/−1) shallow, under 0.01 eV from the valence-band top by a hydrogen-like model. On Te1 it costs 0.03 eV less in mid-gap, and has (+1/−1) at 0.04 eV."]}, "run_times": {"this_property": ["Our DFT code, r²SCAN single point, 2 runs (10 atoms): 6 s (40 k-points) and 16 s (120 k-points) on 4 vCPUs.", "Our DFT code, r²SCAN single point with band energies, 2 runs (10 atoms, 96 k-points): 3 s (bands at 26 k-points) and 3 s (bands at 141 k-points) on one H100 GPU.", "Our DFT code, r²SCAN single point with band energies, 2 runs (10 atoms, 96 k-points): 7 s (bands at 86 k-points) and 7 s (bands at 70 k-points) on 16 vCPUs (AMD EPYC).", "Our DFT code, r²SCAN single point with band energies (10 atoms, 81 k-points, bands at 4 k-points): 10 s on 4 vCPUs (Intel Xeon 6975P-C).", "Our DFT code, HSE06 single point with band energies (10 atoms, 60 k-points, bands at 12 k-points): 4.5 min on 16 vCPUs (AMD EPYC).", "Our DFT code, r²SCAN DFPT Γ-point phonons, permittivity and Born charges with their ground state (10 atoms, 120 k-points, 1,120-point k-mesh for the density and further k-points of its own for the field's response): 12 s on one H100 GPU.", "pydefect, finite-size charge corrections, 40 runs: 2 to 4 s each on 4 vCPUs, summing to 1.8 min.", "Its runs, timed or not, include those on the perfect crystal, and the semilocal search for the defect's structures."]}}